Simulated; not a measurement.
{"formula": "LuTi2Ga4", "space_group": "I4/mmm", "property": "magnetic moments under pressure", "method": {"name": "r²SCAN, from cells of slightly less and more volume with the shape and atoms relaxed, at 0 K", "program": "dft", "known_error": "In our tests of r²SCAN on three strongly magnetic metals, the net moment's fall with pressure was within 12% of the measured one in two of them, but three times too small in YFe₂, and in 29 crystals whose d ln m/d ln V was 1 or more, another meta-GGA found no magnetic order in half, and typically differed by a factor of two in the rest."}, "notes": ["The remaining notes are on the crystal's structure and ground state.", "r²SCAN can give a metal moments that are too large, or that the real one lacks, and can choose the wrong order."], "values": {"log_moment_slope_with_log_volume": 1.29, "hydrostatic_bulk_modulus_GPa": 105}, "structure": {"cell": {"a": 6.615, "c": 5.518}, "sites": [["Lu", "2a", 0, 0, 0], ["Ti", "4d", 0, 0.5, 0.25], ["Ga", "8h", 0.3042, 0.3042, 0]], "relaxed_in": "r²SCAN", "starting_structure": "a calculated one from the Materials Project"}, "ground_state": {"method": "r²SCAN", "program": "dft", "energy_above_hull_meV_per_atom": 0, "magnetic_order": "antiferromagnetic"}, "notes_on_the_results": {"notes": ["With 2% less and more volume (steps of 0.02 in ln V), and the shape and atoms relaxed, in the same magnetic order, the pressure changes by +2.19 and −2.01 GPa, which is a bulk modulus of 105 GPa. Each 1% of volume changes a by 0.29% and c by 0.41%.", "The integral of the spin density's size, which is 0.30 μB per atom, changes by −2.51% when squeezed and by +2.66% when stretched, so d ln m/d ln V is 1.29."]}, "run_times": {"this_property": ["r²SCAN relaxation in a fixed cell, 5 runs (14 atoms, 360 k-points, spin-polarised): from 17 s (1 step) to 30 s (2 steps) on 16 vCPUs (AMD EPYC), summing to 1.9 min."]}}